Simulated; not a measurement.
{"formula": "Na2LiGaSb2", "space_group": "Ibam", "property": "band gap", "method": {"name": "HSE06, without phonons or spin–orbit coupling, but for the values that name the coupling", "program": "dft", "known_error": "In our tests on 27 semiconductors to which it gave under 1 eV, HSE06 missed the measured gap by 0.2 eV on average."}, "notes": ["The change that spin–orbit coupling makes to the gap is from HSE06 made self-consistent with it.", "In our tests on 16 gaps under 4 eV, HSE06 with the coupling was 0.2 eV narrower than measured on average, and it can be 1 eV narrower in an ionic crystal.", "Coordinates of k are in the reciprocal axes of the conventional cell."], "caution": "Some of these results are doubtful; see the notes after them.", "values": {"band_gap_eV": 0.27, "gap_type": "indirect", "valence_top_at": "Γ", "conduction_bottom_at": "zone-boundary point k = (0, 1, 0)", "least_direct_gap_eV": 0.54, "least_direct_gap_at": "zone-boundary point k = (0, 1, 0)", "band_gap_with_spin_orbit_eV": 0.0}, "structure": {"cell": {"a": 6.124, "b": 14.713, "c": 6.648}, "sites": [["Na", "8j", 0.2376, 0.1732, 0], ["Li", "4a", 0, 0, 0.25], ["Ga", "4b", 0.5, 0, 0.25], ["Sb", "8j", 0.2328, 0.3899, 0]], "relaxed_in": "r²SCAN+rVV10", "starting_structure": "a calculated one from the Alexandria database"}, "ground_state": {"method": "r²SCAN+rVV10", "program": "dft", "energy_above_hull_meV_per_atom": 24, "band_gap_eV": 0.0, "band_gap_with_spin_orbit_eV": 0.0, "magnetic_order": "none"}, "notes_on_the_results": {"notes": ["With the coupling, any gap is under 0.05 eV.", "The remaining notes are on the crystal's structure and ground state.", "The crystal lies 24 meV per atom above another structure of this formula, one built by analogy with a form of Na₂LiGaAs₂, in space group Cmce.", "The ground state's bands, in r²SCAN+rVV10, touch or overlap only slightly, and that functional can close a real gap."]}, "run_times": {"this_property": ["HSE06 single point with band energies, 6 runs (12 atoms): from 10 s (16 k-points, bands at 4 k-points) to 26 s (32 k-points, bands at 5 k-points) on 16 vCPUs, summing to 1.8 min.", "HSE06+SOC single point (12 atoms, 32 k-points): 1.9 min on 16 vCPUs (Intel Xeon).", "Together these used 59 vCPU-minutes."]}}